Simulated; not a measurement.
{"formula": "CsRuH2Cl8", "space_group": "C2/m", "property": "magnetic ground state among collinear orders", "method": {"name": "r²SCAN+rVV10", "program": "dft", "known_error": "On insulators without a U in our tests, it told rightly whether a magnet has a net moment or is an antiferromagnet in 124 of 135, missed measured ordered moments by 0.4 μB on average, and gave an order to 9 of 22 that really have none. Its competing phases and elements may have used any of our builds. Put on one zero, their energies agreed within 0.13 meV per atom in nine of ten, but about one magnetic run in fifty ended in another state."}, "notes": ["The moments are spins alone, and a site's is that within a sphere whose radius is about 0.4 of its atom's shortest bond. That holds only a third to three quarters of a 4d or 5d ion's spin.", "A label such as Cl1 counts that element's sites, in the structure's order.", "Without a U, the gap in r²SCAN+rVV10 of a compound with moments on an open d shell can be several times too narrow."], "caution": "Some of these results are doubtful; see the notes after them.", "values": {"magnetic_order": "antiferromagnetic", "kind_of_order_is_decided_in_this_method": true, "net_moment_μB_per_formula_unit": 0.0, "site_moments_μB": {"Ru": [1.75, -1.75], "Cl1": [0.08, -0.08], "Cl3": [0.1, -0.1]}, "list_of_orders": [{"order": "the ground state's order (spins opposed in half of the Ru–Ru pairs at 6.22 Å and all at 9.13 Å)", "energy_meV_per_magnetic_atom": -20}, {"order": "spins opposed in all of the Ru–Ru pairs at 6.22 Å and all at 9.13 Å", "energy_meV_per_magnetic_atom": -19.4}, {"order": "spins opposed in half of the Ru–Ru pairs at 6.22 Å and none at 9.13 Å", "energy_meV_per_magnetic_atom": -19.1}, {"order": "spins opposed in all of the Ru–Ru pairs at 6.22 Å and none at 9.13 Å", "energy_meV_per_magnetic_atom": -17.6}, {"order": "parallel spins", "energy_meV_per_magnetic_atom": 0}]}, "structure": {"cell": {"a": 10.468, "b": 6.725, "c": 9.126, "beta": 105.61}, "sites": [["Cs", "2a", 0, 0, 0], ["Ru", "2c", 0, 0, 0.5], ["H", "4i", 0.2882, 0, 0.7662], ["Cl", "4i", 0.2252, 0, 0.5224], ["Cl", "4i", 0.3274, 0, 0.9159], ["Cl", "8j", 0.0307, 0.2448, 0.6827]], "relaxed_in": "r²SCAN+rVV10", "starting_structure": "a calculated one from the Alexandria database"}, "ground_state": {"method": "r²SCAN+rVV10", "program": "dft", "energy_above_hull_meV_per_atom": 17}, "notes_on_the_results": {"notes": ["By their coarse meshes of k-points, the list's energies can be several meV off.", "Spins are opposed in half of the Ru–Ru pairs at 6.22 Å and in all at 6.72 Å. The spins form alternating (1 1 −1) layers, 5.1 Å apart. With its spins parallel, the net moment is 3.00 μB per formula unit, which counts the spin outside the spheres too.", "This is the lowest state found from 11 collinear starts. The list's distances and energies, per Ru, are from rougher runs with fewer k-points, on the structure relaxed from parallel spins. With the full k-points, and relaxed only where that promised a gain, this state lies 19.3 meV per Ru below parallel spins. Relaxing this order promised next to no gain, so its structure is the one to which the parallel start relaxed. The list leaves out further states, from −1.0 up.", "By our own fit to the orders' energies, the Ru–Ru pairs at 6.22 Å favour opposed spins, yet this order has half of them parallel. So a non-collinear order, which this search leaves out, is likely to be lower.", "The ground state leaves out spin–orbit coupling, which is strong on Ru, and can change or remove the moments, and with them the order and any gap."]}}